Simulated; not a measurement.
{"formula": "Ni3B7O13Cl", "space_group": "F-43c", "property": "dielectric response", "method": {"name": "r²SCAN+U (U = 2.4 eV on Ni) finite displacements for the vibrations and the Born charges, by forces and Berry phases, and HSE06 perturbation theory for the electronic permittivity, at 0 K, in its magnetic order and averaged over that order's domains", "program": "dft", "known_error": "In our tests of this method on magnetic insulators in which HSE06 gave a value, most of them with a U, the electronic permittivity was typically 5% from the measured one (12 crystals, whose mean errors reached 10%), and the static one typically 7% (15, many measured at room temperature, whose mean errors reached 21%)."}, "notes": ["Perturbation theory here doesn't take r²SCAN with spin, so the electronic permittivity is HSE06's, on the same structure.", "The indices and the reflectance, at normal incidence, hold well below the gap and above the vibrations, and the polarisability is by Clausius and Mossotti's relation.", "Tensors have x along a and y in the plane of a and b, and a Born tensor is that of the atom at its site's listed position, with a row for each direction of the field. An element's sites are numbered in the structure's order.", "The listed frequencies are harmonic, at Γ and transverse, with each degenerate set given once, and a negative one is imaginary. Stability away from Γ wasn't calculated.", "The remaining notes are on the crystal's structure and ground state.", "In our tests on oxides of divalent Mn or Ni, the gap in r²SCAN with a U was mostly too narrow, by up to 1.8 eV.", "r²SCAN+U can choose the wrong magnetic order, or give one to a crystal that really has none."], "caution": "The crystal's structure or ground state is in some doubt; see the notes after the results.", "structure": {"cell": {"a": 11.988}, "sites": [["Ni", "24c", 0, 0.25, 0.25], ["B", "24d", 0.25, 0, 0], ["B", "32e", 0.0805, 0.0805, 0.0805], ["O", "8a", 0, 0, 0], ["O", "96h", 0.0182, 0.0984, 0.1803], ["Cl", "8b", 0.25, 0.25, 0.25]], "relaxed_in": "r²SCAN+U (U = 2.4 eV on Ni)", "starting_structure": "a calculated one from the Materials Cloud three-dimensional crystals database, as copied in the data set Massive Atomic Diversity"}, "values": {"static_permittivity": null, "electronic_permittivity": 3.23, "ionic_permittivity": null, "refractive_index": 1.8, "principal_refractive_indices": [1.798, 1.798, 1.798], "birefringence": 0.0, "reflectance_below_the_gap": 0.081, "electronic_polarisability_Å3_per_formula_unit": 21.9, "static_permittivity_tensor": null, "electronic_permittivity_tensor": [[3.23, 0, 0], [0, 3.23, 0], [0, 0, 3.23]], "born_charges_e": [{"site": "Ni", "mean": 2.27, "tensor": [[2.24, 0, 0], [0, 2.29, 0], [0, 0, 2.29]]}, {"site": "B1", "mean": 2.47, "tensor": [[2.55, 0, 0], [0, 2.43, 0.12], [0, -0.12, 2.43]]}, {"site": "B2", "mean": 2.53, "tensor": [[2.53, 0.04, 0.07], [0.07, 2.53, 0.04], [0.04, 0.07, 2.53]]}, {"site": "O1", "mean": -2.08}, {"site": "O2", "mean": -1.74, "tensor": [[-1.26, -0.12, 0.41], [-0.03, -1.94, 0.04], [0.49, 0.12, -2.02]]}, {"site": "Cl", "mean": -1.38}], "infrared_active_frequencies_cm-1": [-109, 147, 196, 232, 262, 314, 383, 458, 508, 587, 623, 688, 815, 897, 979, 988, 1071, 1114, 1196], "permittivity_that_each_adds": null, "other_optical_frequencies_cm-1": [47, 83, 145, 192, 211, 243, 272, 341, 356, 376, 400, 414, 420, 466, 487, 526, 567, 612, 623, 632, 656, 689, 732, 765, 827, 886, 901, 950, 973, 983, 1004, 1069, 1078, 1167, 1174, 1196, 1247, 1268], "highest_polar_longitudinal_frequency_cm-1": 1275}, "ground_state": {"method": "r²SCAN+U", "program": "dft", "energy_above_hull_meV_per_atom": 13, "magnetic_order": "antiferromagnetic"}, "notes_on_the_results": {"notes": ["The static permittivity is too unsure to count as a result. A vibration at Γ is imaginary, at 109i cm⁻¹, so in r²SCAN+U the crystal would distort, unless zero-point motion or heat holds it. The ions' response holds only at a minimum. Moving the atoms along the vibration at 109i cm⁻¹ would lower the space group to R3c or Iba2, or further, depending on how its components are combined. From the electrons and the real vibrations alone, the static permittivity would be 7.31. That leaves out a polar vibration that came out imaginary or at zero, so a real crystal's value may be far higher for a field along that vibration's dipole.", "The lowest optical vibration's kinetic energy is 57% Ni and 42% Cl, and the highest one's 74% B and 26% O.", "For comparison, the crystal was relaxed again and calculated wholly in PBEsol, with a U of 6.2 eV on Ni. Its volume there is the same. Its gap on the k-mesh is then 3.35 eV. That gives a mean electronic permittivity of 3.52 and no firm static one, with the lowest vibration at 119i cm⁻¹. That relaxation, and any run in PBEsol with phonons or Berry phases, count in this record's times, but not in its values.", "The remaining notes are on the crystal's structure and ground state.", "The crystal lies 13 meV per atom above another structure of this formula, in space group Pca2_1."]}, "run_times": {"this_property": ["r²SCAN+U finite-difference Γ-point phonons with their ground state (48 atoms, 3×3×3 k-mesh, spin-polarised): 42 min on 16 vCPUs (AMD EPYC).", "r²SCAN+U single point with Berry-phase polarisation, 49 runs (48 atoms, 3×3×3 k-mesh, spin-polarised): 16 to 55 s each on 16 vCPUs, summing to 29 min.", "HSE06 single point (48 atoms, 2×2×2 k-mesh, spin-polarised): 4.2 min on 16 vCPUs (AMD EPYC).", "HSE06 DFPT permittivity and Born charges with their ground state (48 atoms, 2×2×2 k-mesh, further k-points of its own for the field's response, spin-polarised): 5.2 min on 32 vCPUs (AMD EPYC).", "PBEsol+U single point, 4 runs (48 atoms, 3×3×3 k-mesh, spin-polarised): 35 s to 5.9 min each on 4 vCPUs (AMD EPYC), summing to 12 min.", "PBEsol+U search for the lowest filling of the orbitals (48 atoms, 2×2×2 k-mesh, spin-polarised, light settings): 95 s on 16 vCPUs (AMD EPYC).", "PBEsol+U relaxation, 2 runs (48 atoms, spin-polarised): 28 s (3×3×3 k-mesh, 7 steps) and 34 s (98 k-points, 2 steps) on 16 vCPUs (AMD EPYC).", "PBEsol+U single point with band energies, 3 runs (48 atoms, 98 k-points, spin-polarised): from 27 s (bands at 3 k-points) to 64 s (bands at 43 k-points) on 16 vCPUs (AMD EPYC), summing to 2.3 min.", "PBEsol+U DFPT Γ-point phonons, permittivity and Born charges with their ground state (48 atoms, 3×3×3 k-mesh, spin-polarised): 2.3 h on 16 vCPUs (AMD EPYC).", "Together these used 61 vCPU-hours."]}}